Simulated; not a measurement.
{"formula": "BeCdGe2As4", "space_group": "I-4", "property": "Seebeck coefficient against doping and temperature", "of": {"carriers": "electrons"}, "method": {"name": "Boltzmann equation at a constant relaxation time, on HSE06's bands with spin–orbit coupling, as our own script fitted them to its levels and r²SCAN's", "program": "The DFT code and BoltzTraP2 26.3.1", "known_error": "In our tests on 16 doped crystals with gaps under 1 eV in r²SCAN, it missed 66 measured coefficients by 20 μV/K in the median, and nine in ten by under 70."}, "notes": ["BoltzTraP2 interpolated the bands from 269 k-points that symmetry leaves distinct, and misses further points near the edges by about 1 meV.", "Each mass is that of one parabolic band with as many electrons and the same conductivity or Seebeck coefficient. Those are of the electrons alone, and count the undoped crystal's own among them.", "The values without an axis are for grains of all orientations side by side.", "While one sign of carrier conducts, the coefficient depends on how the relaxation time changes with energy, and not on its length. The second set of values has scattering in proportion to the density of states, which in doped crystals missed measurements by more, nearly always falling short, and sometimes had the wrong sign.", "Doping only moves the Fermi level in the static crystal's bands, which is crude at 10²¹ per cm³. Phonon drag and polarons are left out, and whether the crystal can be so doped or so heated isn't calculated."], "caution": "Some of these results are doubtful; see the notes after them.", "values": {"net_doping_per_cm3": [1e+18, 1e+19, 1e+20, 1e+21], "seebeck_coefficient_microvolt_per_K": {"300 K": [-363, -180, -62, null], "600 K": [-468, -276, -120, -71], "900 K": [-525, -346, -176, -99]}, "seebeck_coefficient_with_scattering_by_density_of_states_microvolt_per_K": {"300 K": [-305, -127, -25, null], "600 K": [-397, -206, -55, 23], "900 K": [-446, -260, -88, 14]}, "seebeck_coefficient_by_axis_microvolt_per_K": {"a": {"300 K": [-365, -182, -64, null], "600 K": [-472, -279, -124, -73], "900 K": [-532, -351, -182, -103]}, "c": {"300 K": [-358, -175, -57, null], "600 K": [-459, -266, -108, -59], "900 K": [-505, -329, -157, -79]}}, "conductivity_over_relaxation_time_1e18_per_ohm_m_s": {"300 K": [0.12, 1.2, 10, null], "600 K": [0.11, 1.1, 9.6, 58], "900 K": [0.1, 0.96, 8.7, 55]}, "conductivity_over_relaxation_time_by_axis_1e18_per_ohm_m_s": {"a": {"300 K": [0.13, 1.3, 12, null], "600 K": [0.12, 1.2, 11, 72], "900 K": [0.11, 1.1, 10, 69]}, "c": {"300 K": [0.097, 0.93, 7.4, null], "600 K": [0.083, 0.81, 6.7, 29], "900 K": [0.072, 0.69, 5.8, 28]}}, "undoped_seebeck_coefficient_microvolt_per_K": {"600 K": -234, "900 K": -153}, "undoped_seebeck_coefficient_with_scattering_by_density_of_states_microvolt_per_K": {"600 K": -320, "900 K": -293}, "undoped_seebeck_coefficient_by_axis_microvolt_per_K": {"a": {"600 K": -264, "900 K": -189}, "c": {"600 K": -154, "900 K": -52}}, "undoped_conductivity_over_relaxation_time_1e18_per_ohm_m_s": {"600 K": 0.0005, "900 K": 0.02}, "undoped_conductivity_over_relaxation_time_by_axis_1e18_per_ohm_m_s": {"a": {"600 K": 0.00055, "900 K": 0.022}, "c": {"600 K": 0.00041, "900 K": 0.016}}, "undoped_carriers_of_each_sign_per_cm3": {"600 K": 2900000000000000.0, "900 K": 1.3e+17}, "fermi_level_above_the_conduction_band_bottom_eV": {"300 K": [-0.04, 0.03, 0.18, null], "600 K": [-0.15, -0.02, 0.16, 0.49], "900 K": [-0.28, -0.1, 0.12, 0.46]}, "conductivity_mass_in_electron_masses": {"300 K": [0.23, 0.24, 0.28, null], "600 K": [0.26, 0.26, 0.29, 0.49], "900 K": [0.29, 0.29, 0.32, 0.51]}, "seebeck_mass_in_electron_masses": {"300 K": [0.36, 0.37, 0.46, null], "600 K": [0.41, 0.42, 0.49, 1.2], "900 K": [0.48, 0.49, 0.56, 1.2]}, "highest_power_factor_over_relaxation_time_1e10_W_per_m_K2_s": {"300 K": 8.0, "600 K": 29, "900 K": 54}, "doping_at_that_power_factor_per_cm3": {"300 K": 1e+21, "600 K": 1e+21, "900 K": 1e+21}, "seebeck_coefficient_at_that_power_factor_microvolt_per_K": {"300 K": -37, "600 K": -71, "900 K": -99}, "with_a_coefficient_of_at_least_100_microvolt_per_K": {"highest_power_factor_over_relaxation_time_1e10_W_per_m_K2_s": {"300 K": 4.3, "600 K": 14, "900 K": 53}, "doping_at_that_power_factor_per_cm3": {"300 K": 4e+19, "600 K": 2e+20, "900 K": 9e+20}, "seebeck_coefficient_at_that_power_factor_microvolt_per_K": {"300 K": -102, "600 K": -101, "900 K": -100}}, "gap_of_these_bands_eV": 0.91}, "structure": {"cell": {"a": 5.66, "c": 11.203}, "sites": [["Be", "2a", 0, 0, 0], ["Cd", "2c", 0, 0.5, 0.25], ["Ge", "2b", 0, 0, 0.5], ["Ge", "2d", 0, 0.5, 0.75], ["As", "8g", 0.2254, 0.2497, 0.8849]], "relaxed_in": "r²SCAN", "starting_structure": "a calculated one from the Open Quantum Materials Database"}, "ground_state": {"method": "r²SCAN", "program": "dft", "energy_above_hull_meV_per_atom": 39, "magnetic_order": "none"}, "notes_on_the_results": {"notes": ["The bands are r²SCAN's, corrected by a fit to HSE06's own levels at 36 k-points. Near the edges the fit misses a point that is left out of it by about 4 meV, on average.", "The bands have a gap of 0.91 eV, against a gap of 0.54 eV in r²SCAN with spin–orbit coupling. HSE06 was made self-consistent on a thin k-mesh, which can widen a narrow gap by about 0.05 eV.", "Within 0.3 eV of their bottom, the conduction bands have minima at the zone-boundary point k = (0.5, 0.5, 0) (2 valleys) and at Γ (one valley, 0.10 eV higher). Here k is in the reciprocal axes of the conventional cell. Valleys with a barrier of under 15 meV between them count as one.", "The undoped crystal's own electrons and holes change the coefficient by 10 μV/K or more up to 10¹⁸ per cm³ at 900 K, and the second set's often at heavier doping and lower temperature too. Those values hang on the gap, and on giving electrons and holes the same relaxation time.", "The undoped values hang on the gap, and the coefficient above all on the assumption that electrons and holes have the same relaxation time. At 600 K they hold only for a perfect crystal, since a real one's defects can outnumber so few carriers. At 300 K the gap is too wide for the sums to give them.", "A null Seebeck coefficient at one doping is where the Fermi level would lie over 0.5 eV beyond the gap, which wasn't calculated.", "The highest power factor is sought among the dopings of 10¹⁷ to 10²¹ per cm³ that give the coefficient the carriers' own sign, and leave the Fermi level within 0.5 eV of the gap. At 300, 600 and 900 K it is still rising at one of those limits. At 300, 600 and 900 K its coefficient is under 100 μV/K in size, so the carriers' own conduction of heat would leave a poor thermoelectric.", "The remaining notes are on the crystal's structure and ground state.", "At its size, the gap in r²SCAN is typically 20 to 40% too narrow, by our tests, and can be under half the real one."]}, "run_times": {"this_property": ["r²SCAN+SOC single point with band energies, 7 runs (8 atoms, 5×5×5 k-mesh): from 9 s (bands at 4 k-points) to 36 s (bands at 128 k-points) on 16 vCPUs, summing to 2.1 min.", "Gaussian-process model of a hybrid's correction to the bands, 3 runs: 2 s each on 4 vCPUs (AMD EPYC), summing to 6 s.", "HSE06+SOC single point with band energies, 2 runs (8 atoms, 3×3×3 k-mesh, light settings): 90 s (bands at 12 k-points) and 1.9 min (bands at 18 k-points) on 16 vCPUs (AMD EPYC).", "BoltzTraP2, band interpolation and Boltzmann transport (8 atoms, 14 bands, 269 irreducible k-points): 15 s on 4 vCPUs (AMD EPYC).", "BoltzTraP2, band interpolation and search for valleys (8 atoms, 14 bands, 269 irreducible k-points): 13 s on 4 vCPUs (AMD EPYC).", "Together these used 90 vCPU-minutes."]}}